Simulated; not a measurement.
{"formula": "PdP2O6", "space_group": "Pmna", "property": "Seebeck coefficient against doping and temperature", "of": {"carriers": "holes"}, "method": {"name": "Boltzmann equation at a constant relaxation time, on r²SCAN's bands with spin–orbit coupling", "program": "The DFT code and BoltzTraP2 26.3.1", "known_error": "In our only tests with gaps over 1 eV in r²SCAN, on three oxides and TiCoSb, whose gaps reach 2.2 eV, it fell short of all 14 measured coefficients, typically by a third. Our checks add no k-points between the lines that a note describes, so a value can occasionally be off by several times what they show, above all where many bands cross near an edge, as in a supercell."}, "notes": ["Each mass is that of one parabolic band with as many holes and the same conductivity or Seebeck coefficient.", "While one sign of carrier conducts, the coefficient depends on how the relaxation time changes with energy, and not on its length. The second set of values has scattering in proportion to the density of states, which in doped crystals missed measurements by more, nearly always falling short, and sometimes had the wrong sign.", "Doping only moves the Fermi level in the static crystal's bands, which is crude at 10²¹ per cm³. Phonon drag and polarons are left out, and whether the crystal can be so doped or so heated isn't calculated.", "The remaining notes are on the crystal's structure and ground state.", "In our tests on compounds of Rh, Ir, Pd, Pt or Au with oxygen or a halogen, the gap in r²SCAN was typically 30 to 50% narrower than HSE06's, which may itself be too wide."], "caution": "Some of these results are doubtful; see the notes after them.", "values": {"net_doping_per_cm3": [1e+18, 1e+19, 1e+20, 1e+21], "seebeck_coefficient_microvolt_per_K": {"300 K": [781, 583, 385, 186], "600 K": [826, 628, 430, 230], "900 K": [845, 647, 448, 247]}, "seebeck_coefficient_with_scattering_by_density_of_states_microvolt_per_K": {"300 K": [772, 574, 375, 179], "600 K": [829, 631, 432, 234], "900 K": [852, 654, 456, 256]}, "seebeck_coefficient_by_axis_microvolt_per_K": {"a": {"300 K": [797, 599, 402, 214], "600 K": [895, 696, 498, 304], "900 K": [973, 777, 579, 383]}, "b": {"300 K": [772, 573, 375, 177], "600 K": [830, 632, 434, 236], "900 K": [855, 657, 458, 259]}, "c": {"300 K": [791, 592, 394, 195], "600 K": [823, 624, 425, 224], "900 K": [834, 635, 436, 234]}}, "conductivity_over_relaxation_time_1e18_per_ohm_m_s": {"300 K": [0.0038, 0.038, 0.38, 3.5], "600 K": [0.0028, 0.028, 0.28, 2.7], "900 K": [0.0023, 0.023, 0.22, 2.2]}, "conductivity_over_relaxation_time_by_axis_1e18_per_ohm_m_s": {"a": {"300 K": [3.4e-05, 0.00034, 0.0033, 0.032], "600 K": [3.4e-05, 0.00034, 0.0034, 0.034], "900 K": [4.3e-05, 0.00043, 0.0043, 0.044]}, "b": {"300 K": [0.0055, 0.055, 0.55, 5.0], "600 K": [0.004, 0.04, 0.4, 3.8], "900 K": [0.0033, 0.033, 0.33, 3.2]}, "c": {"300 K": [0.0058, 0.058, 0.58, 5.6], "600 K": [0.0045, 0.045, 0.44, 4.3], "900 K": [0.0034, 0.034, 0.34, 3.2]}}, "fermi_level_below_the_valence_band_top_eV": {"300 K": [-0.19, -0.13, -0.07, 0.0], "600 K": [-0.41, -0.3, -0.18, -0.05], "900 K": [-0.65, -0.48, -0.3, -0.11]}, "conductivity_mass_in_electron_masses": {"300 K": [7.4, 7.5, 7.5, 8.0], "600 K": [9.9, 9.9, 10, 10], "900 K": [13, 13, 13, 13]}, "seebeck_mass_in_electron_masses": {"300 K": [9.3, 9.3, 9.2, 8.5], "600 K": [6.6, 6.6, 6.6, 6.2], "900 K": [5.1, 5.1, 5.0, 4.8]}, "highest_power_factor_over_relaxation_time_1e10_W_per_m_K2_s": {"300 K": 12, "600 K": 14, "900 K": 13}, "doping_at_that_power_factor_per_cm3": {"300 K": 1e+21, "600 K": 1e+21, "900 K": 1e+21}, "seebeck_coefficient_at_that_power_factor_microvolt_per_K": {"300 K": 186, "600 K": 230, "900 K": 247}, "gap_of_these_bands_eV": 2.16}, "structure": {"cell": {"a": 12.493, "b": 4.583, "c": 4.271}, "sites": [["Pd", "2a", 0, 0, 0], ["P", "4f", 0.1722, 0.5, 0], ["O", "4g", 0.25, 0.3523, 0.25], ["O", "8i", 0.1135, 0.2642, 0.8287]], "relaxed_in": "r²SCAN", "starting_structure": "a measured one from the Crystallography Open Database"}, "ground_state": {"method": "r²SCAN", "program": "dft", "energy_above_hull_meV_per_atom": 0, "magnetic_order": "none"}, "notes_on_the_results": {"notes": ["The holes are so heavy that they may hop rather than move in bands, which the calculation assumes.", "The bands have a gap of 2.16 eV, against a gap of 2.21 eV without spin–orbit coupling.", "The sums count the calculated bands' states within 1.2 eV of the band edges, with BoltzTraP2's limit on the Fermi function's argument (fd._FD_XMAX) set to 60. For the second set, our script finds the mean squared velocity at each energy in bins of 0.005 meV, on up to eight randomly shifted k-meshes.", "BoltzTraP2 interpolated the bands from 414 k-points that symmetry leaves distinct, and misses further points near the edges by about 1 meV. The crystal's lattice planes lie up to 12.5 Å apart, so each k-point near a band edge was put on a line of 16 across the zone, at right angles to those planes. As a check, the sums were repeated with lines of half as many, and with a Fourier series that is smoother from one line to the next, each time with other random shifts. That changes the given tables of Seebeck coefficients and conductivities by 4% or less, with a coefficient's size taken as at least 86 μV/K and at most 500.", "The values without an axis are for grains of all orientations side by side. It can conduct under 5% as well along a as it does at best, so the coefficient there is of little use.", "The highest power factor is sought among the dopings of 10¹⁷ to 10²¹ per cm³ that give the coefficient the carriers' own sign, and leave the Fermi level within 0.5 eV of the gap. At 300, 600 and 900 K it is still rising at one of those limits."]}, "run_times": {"this_property": ["r²SCAN+SOC single point with band energies, 2 runs (18 atoms, 40 k-points): 20 s (bands at 44 k-points) and 26 s (bands at 69 k-points) on 16 vCPUs (AMD EPYC).", "r²SCAN+SOC single point with band energies, 2 runs (18 atoms, 40 k-points): 44 s (bands at 172 k-points) and 2.0 min (bands at 171 k-points) on 16 vCPUs (Intel Xeon).", "BoltzTraP2, band interpolation and Boltzmann transport, 3 runs (18 atoms, 10 bands): from 22 s (230 irreducible k-points) to 32 s (414 irreducible k-points) on 4 vCPUs (Intel Xeon), summing to 78 s.", "Together these used 61 vCPU-minutes."]}}